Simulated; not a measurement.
{"formula": "SrTiO3", "space_group": "Pm-3m", "property": "a dopant's or impurity's charge states, levels and formation energy", "of": {"defect": "interstitial Mg"}, "series": ["Guests between the atoms in SrTiO3 (Pm-3m)", "Mg between the atoms in different crystals"], "results": {"r²SCAN": {"method": {"name": "r²SCAN supercell at one k-point, searched from several starting structures in PBEsol, corrected for its size, and set against HSE06's band edges, with the energies of the states that are stable or nearly so from a larger supercell of 130 atoms", "program": "VASP 6.6.1 for the supercells and the alignment of the band edges, and our DFT code for the host's permittivities, gap in HSE06 and competing phases, with our own scripts for the search, the relaxations and the size correction", "known_error": "As it's run here, against 10 measured levels of interstitials (all in Si or Ge), this method was 0.08 eV off on average, or 7% of the gap (18% at worst), where guessing mid-gap is 27% off. Any that it didn't find in the gap (2) count as at its edge. That passed our mark. The tests of the method as it's run here weren't blind: the calculation, and our rules for which values count, were refined after results on those cases had been seen, though nothing was fitted to them. Formation energies were checked only for 8 interstitial 3d metals in Si, and were 0.43 eV (16%) from measured ones on average, and mostly too low.", "formation_energies": "They are VASP's, all lowered by 0.04 eV, which is our DFT code's difference from it on single points at a charge of +2, each with its own elements. That is because VASP's PAW files here are lighter."}, "values": {"host_band_gap_in_HSE06_eV": 3.33, "stable_charges": [2, 1, 0], "further_charges_may_be_stable": true, "transition_levels": [{"charges": "+2/+1", "rests_on": "a hydrogen-like model with r²SCAN's band mass", "above_valence_band_eV": 3.33, "below_conduction_band_eV": 0.0, "kind": "shallow donor"}, {"charges": "+1/0", "rests_on": "a hydrogen-like model with r²SCAN's band mass", "above_valence_band_eV": 3.33, "below_conduction_band_eV": 0.0, "kind": "shallow donor"}], "formation_energy_with_fermi_level_at_valence_band_top_eV": {"+2": -2.96, "+1": 0.36, "0": 3.69}, "formation_energy_with_fermi_level_in_mid_gap_eV": 0.37, "growth_for_these_energies": {"favours_the_defect": "most", "chemical_potentials_from_elements_at_0_K_eV": {"Mg": -0.56}, "in_equilibrium_with": ["solid Ti₂O from the Materials Project", "solid MgO from the Materials Project", "solid Sr₄Ti₃O₁₀ from the Materials Project"]}}, "bader_charges": {"method": "Bader's partition of r²SCAN's density in our DFT code, on VASP's structures and spins, in units of e. They are usually much smaller than formal charges.", "by_the_cell's_charge": {"+2": {"guest": 1.71, "nearest_neighbours": [{"element": "O", "count": 4, "mean_charge": -1.42, "in_the_perfect_crystal": -1.32}]}}}, "second_code": {"method": "Our DFT code repeated the stable states in r²SCAN as single points on VASP's structures and spins, with its own PAW files and its own energies of the elements. It then searched each for a lower electronic state, with the spin free and the atoms held. The structures, the band edges, any change in a larger supercell and any hydrogen-like estimate are taken from the first calculation, so those aren't checked.", "formation_energy_from_the_elements_in_mid_gap": {"VASP_eV": -0.15, "dft_eV": -0.19, "difference_as_percent": -26.7}, "search_by_charge": {"+2": "It found no state more than 0.05 eV lower."}}}, "HSE06": {"method": {"name": "HSE06 supercell at one k-point, with the atoms relaxed from where r²SCAN left them after a search in PBEsol, and also from where the other hybrid did, and corrected for its size, with r²SCAN's changes of energy in a larger supercell of 130 atoms", "program": "Our DFT code, after the semilocal runs in VASP 6.6.1, with our own scripts for the search, the relaxations and the size correction", "known_error": "As it's run here, against 9 measured levels of interstitials (all in Si or Ge), this method was 0.13 eV off on average, or 12% of the gap (28% at worst), where guessing mid-gap is 26% off. Any that it didn't find in the gap (2) count as at its edge. That missed our pass mark, since it lacked over a fifth of the levels. It gave no value for 1 more. The tests of the method as it's run here weren't blind: the calculation, and our rules for which values count, were refined after results on those cases had been seen, though nothing was fitted to them."}, "values": {"host_band_gap_eV": 3.33, "stable_charges": [2, 1, 0], "further_charges_may_be_stable": true, "transition_levels": [{"charges": "+2/+1", "rests_on": "a hydrogen-like model with r²SCAN's band mass", "above_valence_band_eV": 3.33, "below_conduction_band_eV": 0.0, "kind": "shallow donor"}, {"charges": "+1/0", "rests_on": "a hydrogen-like model with r²SCAN's band mass", "above_valence_band_eV": 3.33, "below_conduction_band_eV": 0.0, "kind": "shallow donor"}]}}, "DD-RSH-CAM": {"method": {"name": "DD-RSH-CAM supercell at one k-point, with the atoms relaxed from where r²SCAN left them after a search in PBEsol, and corrected for its size, with r²SCAN's changes of energy in a larger supercell of 130 atoms", "program": "Our DFT code, after the semilocal runs in VASP 6.6.1, with our own scripts for the search, the relaxations and the size correction", "known_error": "As it's run here, against 9 measured levels of interstitials (all in Si or Ge), this method was 0.23 eV off on average, or 20% of the gap (54% at worst), and mostly too high, where guessing mid-gap is 26% off. Any that it didn't find in the gap (2) count as at its edge. That missed our pass mark, since it lacked over a fifth of the levels. It gave no value for 1 more. The tests of the method as it's run here weren't blind: the calculation, and our rules for which values count, were refined after results on those cases had been seen, though nothing was fitted to them."}, "values": {"host_band_gap_eV": 4.27, "stable_charges": [2, 1, 0], "further_charges_may_be_stable": true, "transition_levels": [{"charges": "+2/+1", "above_valence_band_eV": 4.19, "below_conduction_band_eV": 0.08}, {"charges": "+1/0", "above_valence_band_eV": null, "below_conduction_band_eV": null}]}}}, "agreement": "The functionals r²SCAN, HSE06 and DD-RSH-CAM agree that this defect can turn positive (a donor level), and that it is stable at a charge of +2, +1 and 0. A level counts here however deep it is, and needn't dope the crystal. Further charges may be stable in each. Of the levels that can be compared, (+2/+1) differs most: r²SCAN, HSE06 and DD-RSH-CAM put it 100%, 100% and 98% of the way up their gaps, and differ by 2% of the gap. In r²SCAN and HSE06 it is taken as shallow, with a hydrogen-like model's depth. Levels that aren't settled in DD-RSH-CAM are left out of this comparison, and may differ more. These results aren't independent: the hybrids start from r²SCAN's structures and spins, or from each other's, and try no other charge, and r²SCAN takes HSE06's band edges.", "formation_energy_from_the_elements_in_mid_gap": {"about": "The guest comes from its element at 0 K, and any atom that it replaces returns to its own, so no compound limits their chemical potentials. The Fermi level is in the middle of HSE06's gap, and each method has its own lowest charge there. The elements have r²SCAN's structures and magnetic orders in each method, but for weak moments and moves worth under 0.05 eV, and any change that r²SCAN found in a larger supercell is added in each. Unless it's noted otherwise, the r²SCAN and rev-vdW-DF2 values are VASP's, shifted by our DFT code's difference from it on single points in r²SCAN. The HSE06 value comes from the same code and supercells as its levels, with no dispersion forces. The rev-vdW-DF2 value comes from single points in VASP on r²SCAN's structures and spins, at each charge within 0.5 eV of the lowest in r²SCAN. HSE06's and rev-vdW-DF2's formation energies haven't been checked against measurements.", "r²SCAN": {"program": "VASP, shifted towards our DFT code", "charge": 2, "energy_eV": -0.19}, "HSE06": {"program": "our DFT code", "charge": 2, "energy_eV": -0.21, "by_charge_with_fermi_level_at_valence_band_top_eV": {"+2": -3.54}}, "rev-vdW-DF2": {"program": "VASP, shifted towards our DFT code", "charge": 2, "energy_eV": 0.03}, "agreement": {"on_the_sign": "too near zero to tell", "spread_eV": 0.24, "spread_as_percent_of_the_mean_size": 167}}, "explaining_quantities": {"about": "These are for the first supercell, and the charges that came out stable, except those whose energy is only an estimate. Each functional relaxes from the last one's structure, and stops once it's predicted to gain under 8 meV more (16 in r²SCAN, after its first step), so distances may be a few hundredths of an Å off its own minimum, or still the last one's. One k-point can split bonds that should be equal, by as much as 6% for a soft centre in a narrow gap, and so a splitting of that size doesn't show a real distortion. A guest's move off its site may be false too. Orbitals are Kohn–Sham ones at the supercell's one k-point, which misses the band edges, and count from that functional's own valence-band top with no correction for the cell's charge, so they aren't transition levels. The nearest atoms needn't all be bonded.", "host_band_edges_on_r²SCAN's_structure_with_the_mean_potentials_aligned": {"r²SCAN": {"valence_band_top_eV": 0.0, "conduction_band_bottom_eV": 2.24}, "HSE06": {"valence_band_top_eV": -0.7, "conduction_band_bottom_eV": 2.63}}, "r²SCAN": {"moments_and_shares": "within VASP's atomic spheres", "by_charge": {"+2": {"nearest_atoms_Å": {"O": [1.9, 1.9, 1.92, 1.91]}, "largest_move_of_a_host_atom_Å": 0.56, "the_cell's_moment_μB": 0, "highest_filled_orbital": {"eV": -0.26, "percent_on_the_guest": 0}, "lowest_empty_orbital": {"eV": 2.56, "percent_on_the_guest": 0}}}}, "HSE06": {"moments_and_shares": "Hirshfeld's and Voronoi's, in our DFT code", "by_charge": {"+2": {"nearest_atoms_Å": {"O": [1.91, 1.91, 1.92, 1.92]}, "largest_move_of_a_host_atom_Å": 0.57, "the_cell's_moment_μB": 0, "highest_filled_orbital": {"eV": -0.26, "percent_on_the_guest": 0}, "lowest_empty_orbital": {"eV": 3.7, "percent_on_the_guest": 0}}}}, "DD-RSH-CAM": {"moments_and_shares": "Hirshfeld's and Voronoi's, in our DFT code", "by_charge": {"+2": {"nearest_atoms_Å": {"O": [1.9, 1.9, 1.91, 1.91]}, "largest_move_of_a_host_atom_Å": 0.58, "the_cell's_moment_μB": 0, "highest_filled_orbital": {"eV": -0.23, "percent_on_the_guest": 0}, "lowest_empty_orbital": {"eV": 4.66, "percent_on_the_guest": 0}}, "+1": {"nearest_atoms_Å": {"O": [1.9, 1.9, 1.9, 1.9]}, "largest_move_of_a_host_atom_Å": 0.59, "the_cell's_moment_μB": 1, "moment_on_the_guest_μB": 0.0, "highest_filled_orbital": {"eV": 2.22, "percent_on_the_guest": 0}, "lowest_empty_orbital": {"eV": 4.62, "percent_on_the_guest": 0}}}}}, "structure": {"host": {"relaxed_in": "r²SCAN", "relaxed_by": "our DFT code", "cell": {"a": 3.907}, "sites": [["Sr", "1a", 0, 0, 0], ["Ti", "1b", 0.5, 0.5, 0.5], ["O", "3c", 0, 0.5, 0.5]], "starting_structure": "a measured one from the Crystallography Open Database"}, "defect_in_r²SCAN": {"supercell_vectors_Å": [[3.907, 7.813, 3.907], [3.907, 3.907, -7.813], [-3.907, 7.813, -3.907]], "the_16_nearest_atoms_from_the_guest_by_charge_Å": {"+2": [["O", -0.15, 0.0, -1.9], ["O", 0.15, 0.0, 1.9], ["O", 0.11, 1.91, 0.0], ["O", -0.1, -1.91, 0.01], ["Sr", 2.51, 0.02, 0.01], ["Sr", -2.51, 0.0, 0.0], ["Ti", 0.01, -2.0, 2.0], ["Ti", -0.02, -1.99, -2.01], ["Ti", 0.0, 2.0, 2.0], ["Ti", -0.02, 2.01, -2.0], ["O", 1.96, -1.79, -1.82], ["O", -1.95, 1.81, 1.83], ["O", -1.97, -1.83, 2.0], ["O", 1.98, 1.84, -1.99], ["O", -1.97, 2.05, -1.87], ["O", 1.97, -2.05, 1.88]]}}}, "notes": {"on all the methods": ["The perfect crystal gains by a distortion that a defect or a carrier set off in another calculation, so it is probably unstable at 0 K. These numbers count from the undistorted form, and a state whose cell has taken up that distortion comes out too low.", "Charges from +2 to 0 were calculated, in a supercell of 60 atoms whose images lie 9.6 Å apart. There, at one mean-value k-point, away from Γ, VASP relaxed 18 defect structures with PBEsol, and then, with r²SCAN, the best at each charge that the defect held. A relaxation stops, often at its first step in the second functional, once it is predicted to gain under 4 meV more in the first or 8 meV in the second (16 after its first step), and that gain is counted. One that runs out of steps may have up to 50 meV left. The size correction (after Kumagai and Oba) uses a static permittivity taken as over 200. In our DFT code's perturbation theory with r²SCAN a polar vibration is imaginary, at 91i cm⁻¹, so the crystal has no static permittivity of its own, and that vibration is taken as real and very soft. Of the structures in PBEsol, 12 began from random places, at a charge of +2. Where PBEsol left other forms near the best there, the lowest few were relaxed in r²SCAN too. That stage found no clearly lower state that is counted.", "Only its likeliest places and some random ones were calculated, so a lower one may have been missed.", "A guest that takes a host atom's site, and leaves that atom between the others, can count as this defect too, but the search often misses such forms. The values aren't compared with those of the two as separate defects, which may cost less.", "Only the nearest neighbours are listed, so longer bonds may be left out.", "Every value leaves out spin–orbit coupling, which in r²SCAN narrows the host's gap by 0.02 eV (1%).", "The host was relaxed with its symmetry kept. On a coarser k-mesh that both codes took, VASP's gap with the supercell's PAW files differs from our DFT code's in HSE06 by −0.077 eV (−2.3%), and in DD-RSH-CAM by −0.089 eV (−2.1%). The conduction-band bottom is set by our DFT code's gap, so depths below it from VASP's cells would change by as much against VASP's own.", "DD-RSH-CAM's share of exact exchange comes from the electronic permittivity in r²SCAN, and wasn't made self-consistent. Fitted to the screening in the random-phase approximation on r²SCAN's bands, its inverse range is 1.43 Å⁻¹.", "The search can still miss a lower structure. In 91 settled defects of a random sample, twelve further random starting structures at each charge that they held lowered the least energy at some Fermi level by over 0.1 eV in 11, in r²SCAN's first supercell. The median of those falls was 0.4 eV (17% of the gap), and the largest 1.9 eV. Counting unstable charges too, 27 of 424 states fell by over 0.1 eV. This record's values include no such further random structures.", "To scale any error here, 0.1 eV is 3% of this crystal's gap in HSE06. The tests and other runs of ours that the methods' notes cite mostly used earlier builds of the programs."], "on r²SCAN": ["Aligned by the mean electrostatic potential, HSE06's valence-band top lies 0.70 eV below r²SCAN's, and its conduction-band bottom 0.39 eV above r²SCAN's, whose gap is 2.24 eV with the supercell's settings. Unless it is said below, a deep level stays put while those edges move, so its depth changes by that edge's shift.", "With r²SCAN, VASP also relaxed the states that are stable or nearly so in a larger supercell, of 130 atoms whose images lie 12.4 Å apart, and corrected them likewise. That changed their energies by +0.01 eV at +2. The results include those changes, while the structures are the first cell's. Any other charge takes the change of the nearest one that was repeated. Counting from the valence-band top, the first cell alone gave (+2/+1) shallow, under 0.01 eV from the conduction-band bottom by a hydrogen-like model; (+1/0) shallow, under 0.01 eV from the conduction-band bottom by a hydrogen-like model.", "The level (+2/+1) is shallow: no deeper state of its electron was found by a search that began in PBEsol, and a hydrogen-like model with a calculated band mass of 0.89 free-electron masses binds it by under 0.01 eV. The level (+1/0) is shallow: no deeper state of its electron was found by a search that began in PBEsol, and a hydrogen-like model with a calculated band mass of 0.89 free-electron masses binds it by under 0.01 eV.", "At a charge of +2, it has 4 O at 1.91 Å.", "From its element at 0 K, whatever else that would form, it costs 0.56 eV less.", "No run was made at a negative charge, since the search stops where PBEsol shows no level of the defect's own for more electrons, so such a state isn't ruled out.", "O₂ is taken as no richer than at 1000 K and 1 bar, and all else is at 0 K. With the Fermi level less than 1.48 eV above the valence-band top its energy is below zero, so it would form until it had pushed the Fermi level back.", "In such a compound of Ti, HSE06's gap may be too wide as well as too narrow, and the levels' depths err with it. The edges' error also passes into the formation energies of charged states, and of those with a shallow or localised carrier.", "The chemical potentials rest on energies at 0 K in r²SCAN, by our DFT code, of the elements, the host and any competing phases, each relaxed within its symmetry and searched for lower magnetic states in small cells. Those phases were picked from lists of known and predicted crystals by earlier calculations and learned potentials' estimates, so one may have been missed. Unmeasured cells that seem to be only the host with a little of the guest weren't counted."], "on HSE06": ["Our DFT code then relaxed the perfect cell and three of the defect's structures in HSE06, on the same lattice. The perfect cell's atoms hardly moved. The valence-band top is the perfect cell's highest level, moved by HSE06's step from its k-point to the true top, and the gap of 3.3 eV is HSE06's by our DFT code.", "At each structure's end our DFT code searched for a lower electronic state, with the net spin free. The atoms were held in that search, so it can miss a state that is lower only once they have moved. For the states that count it found none more than 0.03 eV lower.", "At a charge of +1 the defect was also relaxed from the structure and spin that it has in DD-RSH-CAM, which gave no clearly lower state that it holds tightly.", "With r²SCAN, VASP also relaxed the states that are stable or nearly so in a larger supercell, of 130 atoms whose images lie 12.4 Å apart, and corrected them likewise. That changed their energies by +0.01 eV at +2. HSE06 wasn't run in that cell, and its energies at those charges are given the same changes. Any other charge takes the change of the nearest one that was repeated.", "As the Fermi level rises through the gap, the defect's charge goes from +2 to +1, then 0. (+2/+1) is shallow: no deeper state of its electron was found, and a hydrogen-like model with a calculated band mass of 0.89 free-electron masses binds it by under 0.01 eV. (+1/0) is shallow: no deeper state of its electron was found, and a hydrogen-like model with a calculated band mass of 0.89 free-electron masses binds it by under 0.01 eV. No negative state was found to be stable in the gap.", "Counting from the valence-band top, the study from r²SCAN's energies, in the same gap, has (+2/+1) shallow, under 0.01 eV from the conduction-band bottom by a hydrogen-like model; (+1/0) shallow, under 0.01 eV from the conduction-band bottom by a hydrogen-like model.", "At a charge of +2, it has 4 O at 1.92 Å.", "In HSE06 some of the charge is in a band at a charge of +1, so that state is left out.", "The defect's own relaxation in HSE06 gained 0.04 eV at +2.", "No run was made at a negative charge, since the search stops where PBEsol shows no level of the defect's own for more electrons, so such a state isn't ruled out.", "These further numbers aren't settled. A state at a charge of +1 isn't counted, since some of the charge is in a band. If it is counted, then by HSE06's own states, at +2 and +1, (+2/+1) lies 0.32 eV inside the conduction band. The energy of so spread an electron depends on the cell. At its one k-point, the perfect crystal's lowest empty level lies 0.43 eV above the conduction-band bottom, and the electron gains up to 0.18 eV by exchange with itself.", "A shallow level's depth isn't the hybrid's own, since the model takes the mass and permittivity that the study in r²SCAN used. In such a compound of Ti, HSE06's gap may be too wide as well as too narrow, and the levels' depths err with it."], "on DD-RSH-CAM": ["Our DFT code then relaxed the perfect cell and two of the defect's structures in DD-RSH-CAM, on the same lattice. The perfect cell's atoms hardly moved. The valence-band top is the perfect cell's highest level, moved by DD-RSH-CAM's step from its k-point to the true top, and the gap of 4.3 eV is DD-RSH-CAM's by our DFT code. DD-RSH-CAM's share of exact exchange falls from 100% at short range to 18% at long range, which is the inverse of the crystal's electronic permittivity, and is half way between at 0.3 Å. Where a band edge is made of d levels whose shell isn't full, DD-RSH-CAM's gap can be far too wide: by 1 to 3 eV in the monoxides from MnO to NiO (Liu et al., 2020, J. Phys.: Condens. Matter 32, 015502). In our tests it is 0.7 eV too wide in TiO₂, whose shell is empty, and in LiCoO₂, whose cobalt has no moment, it is 6.5 eV where HSE06 gives 4.2.", "At each structure's end our DFT code searched for a lower electronic state, with the net spin free. The atoms were held in that search, so it can miss a state that is lower only once they have moved. For the states that count it found none more than 0.03 eV lower.", "With r²SCAN, VASP also relaxed the states that are stable or nearly so in a larger supercell, of 130 atoms whose images lie 12.4 Å apart, and corrected them likewise. That changed their energies by +0.01 eV at +2. DD-RSH-CAM wasn't run in that cell, and its energies at those charges are given the same changes. Any other charge takes the change of the nearest one that was repeated.", "As the Fermi level rises through the gap, the defect's charge goes from +2 to +1, then 0. (+2/+1) lies 4.19 eV above the valence-band top and 0.08 eV below the conduction-band bottom. (+1/0) isn't settled: at a charge of 0, a further electron may well be held like the one before it, but this method can't show by how much. It isn't known whether the defect can turn negative.", "Counting from the valence-band top, the study from r²SCAN's energies, in HSE06's gap of 3.3 eV, has (+2/+1) shallow, under 0.01 eV from the conduction-band bottom by a hydrogen-like model; (+1/0) shallow, under 0.01 eV from the conduction-band bottom by a hydrogen-like model.", "At a charge of +2, it has 4 O at 1.90 Å. At a charge of +1, with one unpaired electron and 77% of the atoms' spin on one Ti, it has 4 O at 1.90 Å.", "The defect's own relaxation in DD-RSH-CAM gained 0.10 eV at +2 and 0.39 eV at +1."]}, "run_times": ["HSE06 single point, with a search for lower states, in our DFT code (60 atoms): 207 s on 8 vCPUs (AMD EPYC).", "HSE06 relaxation, with a search for lower states, in our DFT code, 4 runs (60 to 61 atoms): 83 to 1,981 s each on 8 vCPUs (AMD EPYC, Intel Xeon).", "HSE06 band edges of the host in our DFT code (5 atoms): 6 s on 16 vCPUs (AMD EPYC).", "DD-RSH-CAM single point, with a search for lower states, in our DFT code (60 atoms): 386 s on 8 vCPUs (AMD EPYC).", "DD-RSH-CAM relaxation, with a search for lower states, in our DFT code, 4 runs (60 to 61 atoms): 120 to 2,841 s each on 8 vCPUs (AMD EPYC).", "DD-RSH-CAM band edges of the host in our DFT code (5 atoms): 7 s on 16 vCPUs (AMD EPYC).", "HSE06 single point of a reference in our DFT code (2 atoms): 24 s on 8 vCPUs (AMD EPYC).", "r²SCAN single point, with a search for lower states, in our DFT code, 2 runs (60 to 61 atoms): 43 to 70 s each on 8 vCPUs (AMD EPYC, Intel Xeon).", "r²SCAN single point of a reference in our DFT code (2 atoms): 4 s on 8 vCPUs (AMD EPYC)."]}